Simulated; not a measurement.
{"formula": "ScGeTaO6", "space_group": "P4_2nm", "property": "pair of antisites", "of": {"defect": "Sc and Ta on each other's sites", "charge": 0}, "method": {"name": "r²SCAN supercell, relaxed in a fixed cell", "program": "dft", "known_error": "It wasn't checked against measurement; in our tests larger cells changed it by up to 0.52 eV, and may change it by more where the two atoms aren't neighbours or leave their sites."}, "notes": ["Two nearby atoms of unlike elements, from among Ge, Sc and Ta, were exchanged in a supercell of 90 atoms that repeats every 10.3 Å, and all atoms were relaxed in the fixed cell.", "Only the neutral defect was calculated, though in a crystal with a gap a charged one may cost less.", "The values leave out spin–orbit coupling.", "The remaining notes are on the crystal's structure and ground state.", "The gap in r²SCAN is typically 20 to 30% too narrow, by our tests."], "values": {"energy_to_exchange_two_nearby_atoms_eV": 0.31}, "structure": {"cell": {"a": 4.649, "c": 9.135}, "sites": [["Sc", "2a", 0, 0, 0], ["Ge", "2a", 0, 0, 0.3303], ["Ta", "2a", 0, 0, 0.6673], ["O", "4c", 0.1836, 0.1836, 0.4898], ["O", "4c", 0.1962, 0.1962, 0.178], ["O", "4c", 0.208, 0.208, 0.8192]], "relaxed_in": "r²SCAN", "starting_structure": "a calculated one from the Alexandria database"}, "ground_state": {"method": "r²SCAN", "program": "dft", "energy_above_hull_meV_per_atom": 57, "magnetic_order": "none"}, "notes_on_the_results": {"notes": ["The cheapest pair is Sc–Ta (3.04 Å), whose exchange takes 0.31 eV.", "The mean distance to the atoms that were nearest to each site goes from 2.10 to 1.99 Å with Ta on Sc's site (6 O, which end at 1.90 to 2.06 Å) and from 1.99 to 2.11 Å with Sc on Ta's site (6 O, which end at 2.04 to 2.23 Å).", "The crystal's gap in r²SCAN is 2.91 eV, and the swap leaves no level deep in it, and no free electrons or holes.", "A learned potential (PET-OMat) gave DFT its first guesses, and found no other low minimum by pushing the atoms around this pair, leaving aside any in which it goes back. Also relaxed: Ge–Sc (3.02 Å), 0.01 eV higher; Ge–Ta (3.08 Å), 0.21 eV higher."]}, "run_times": {"this_property": ["The learned potential PET-OMat, relaxations of a supercell with an antisite pair (90 atoms, 3 defect positions): 45 s on 16 vCPUs (Intel Xeon).", "r²SCAN relaxation in a fixed cell, 4 runs (90 atoms, 8 k-points): from 28 s to 40 s (both of those: 5 steps) on 16 vCPUs, summing to 2.2 min.", "r²SCAN single point, 8 runs (90 atoms): from 35 s (8 k-points, spin-polarised) to 54 s (18 k-points) on 16 vCPUs, summing to 5.7 min.", "r²SCAN single point, 2 runs (18 atoms): 13 s (40 k-points) and 28 s (90 k-points) on 4 vCPUs (AMD EPYC).", "Together these used 2.4 vCPU-hours.", "Its runs, timed or not, include those on the perfect crystal."]}}